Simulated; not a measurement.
{"formula": "MnPSe3", "space_group": "R-3", "property": "a magnetic insulator's quasiparticle gap, and each spin's band edges", "method": {"name": "spin-polarised G₀W₀, starting from the crystal as relaxed in r²SCAN+rVV10", "program": "VASP 6.6.1", "settings": {"start": "HSE06"}, "as_run": ["G₀W₀ from HSE06, by VASP, on its structure and magnetic order from r²SCAN+rVV10, with the screening's full dependence on frequency and without spin–orbit coupling or phonons.", "The shifts are those of like states in self-consistent r²SCAN+U, at the edges' k-points and others near them in energy. That run has a U of 4 eV, starts from the collinear filling of the d orbitals, and tries no other."], "by_quantity": ["band gap, least direct gap: G₀W₀ from HSE06", "band gap: G₀W₀ from HSE06 with spin–orbit coupling"], "spin_orbit_shift_from": {"band gap": "r²SCAN+U"}, "in_general": "One step of many-body perturbation theory corrects each spin's band edges, in the ground state's magnetic order. Multiplets and phonons are left out, as is spin–orbit coupling unless named. Against 15 magnets' measured, mostly optical gaps, G₀W₀ from r²SCAN missed by 0.35 eV on average. From HSE06 it was near for Mn²⁺, and otherwise 0.8–1.8 eV too wide. In one more, nearly gapless in r²SCAN, both were far too narrow. VASP calculates every self-energy. Our own scripts extrapolate its results in mesh and basis, carry the basis's effect from state to state by a fit, interpolate between k-points, and add spin–orbit shifts from r²SCAN+U, or else PBEsol+U.", "caveats": ["In tests on several magnets, a second GW code with other pseudopotentials gave gaps up to 0.6 eV wider or narrower, which the stated numerical error doesn't cover."]}, "values": {"band_gap_by_G₀W₀_from_HSE06_in_eV": 3.0, "least_direct_gap_within_one_spin_by_G₀W₀_from_HSE06_in_eV": 3.07, "splitting_of_the_conduction_edge_between_the_spins_by_G₀W₀_from_HSE06_in_eV": 0, "splitting_of_the_valence_edge_between_the_spins_by_G₀W₀_from_HSE06_in_eV": 0, "edges_in_opposite_spins_by_G₀W₀_from_HSE06": false, "band_gap_of_the_HSE06_run_from_which_G₀W₀_starts_in_eV": 2.52, "margin_from_the_conduction_edge_up_to_the_lowest_empty_d_level_by_G₀W₀_from_HSE06_in_eV": 1.4, "band_gap_by_G₀W₀_from_HSE06_with_spin–orbit_coupling_in_eV": 2.97, "splitting_of_the_conduction_edge_between_the_spins_by_G₀W₀_from_HSE06_with_spin–orbit_coupling_in_eV": 0, "margin_from_the_conduction_edge_up_to_the_lowest_empty_d_level_by_G₀W₀_from_HSE06_with_spin–orbit_coupling_in_eV": 1.41}, "structure": {"cell": {"a": 6.354, "c": 20.072}, "sites": [["Mn", "6c", 0, 0, 0.1675], ["P", "6c", 0, 0, 0.4446], ["Se", "18f", -0.0009, 0.3351, 0.2512]], "relaxed_in": "r²SCAN+rVV10", "starting_structure": "a calculated one from the Materials Project"}, "notes_on_the_results": {"notes": ["G₀W₀ from HSE06, by VASP, on its structure and magnetic order from r²SCAN+rVV10, with the screening's full dependence on frequency and without spin–orbit coupling or phonons.", "Band gap by G₀W₀: 3.00 eV, indirect, from a point near k = (0.31, −0.16, 0.21) to a point near k = (0.33, 0.33, 0.1). The least direct gap is 3.07 eV, at a point near k = (0.65, −0.32, 0.59). Here k is in the reciprocal axes of the conventional cell.", "By their charge within the atoms' spheres, at the nearest k-points that were calculated, the states at the top are 46% Se p and 18% Mn d, and those at the bottom 20% Mn d and 18% Se p. At the k-points that were calculated, the lowest empty level with 35% or more of its charge in d orbitals lies 1.40 eV above the bottom. It has 39% in them, with most on Mn. In HSE06 that margin is 1.31 eV. The bands are mixed, so counting d levels from another share moves G₀W₀'s margin, to 1.21 eV from 30% and 1.76 eV from 50%. In these runs HSE06's own gap is 2.52 eV. The electrons' permittivity ε∞, in the RPA on HSE06's orbitals, is 5.8 on the finest mesh. The quasiparticles' weights Z are 0.78 at the top and 0.78 at the bottom.", "Convergence: meshes of 4 and 8 k-points, with the screening and the empty bands cut off at 100 eV, put the two edge states 3.08 eV apart. Extrapolating the mesh changes that by +0.02 eV, and extrapolating the basis by −0.09 eV. These steps are numerical, and only their sum is G₀W₀'s gap. The basis's effect was found by G₀W₀ from r²SCAN+U on a coarse mesh, with cutoffs of up to 350 eV, and carried to these states by a fit on their orbitals. The gap's numerical error is about ±0.13 eV, mostly from the basis.", "With spin–orbit coupling and the spins along c, the gap is 2.97 eV and the lowest empty d level lies 1.41 eV above the bottom. The shifts are those of like states in self-consistent r²SCAN+U, at the edges' k-points and others near them in energy. That run has a U of 4 eV, starts from the collinear filling of the d orbitals, and tries no other."], "on_the_method": {"caveats": ["The gap's numerical error is about ±0.13 eV, mostly from the basis."], "uncertainty_of_the_calculation": {"band gap": "0.13 eV"}}}, "run_times": {"this_calculation": ["VASP, G₀W₀@HSE06 quasiparticle energies with ground states in r²SCAN and HSE06 (10 atoms, 4 k-points, 624 bands, 100 eV screening cutoff, spin-polarised): 15 min on 16 vCPUs (AMD EPYC).", "VASP, G₀W₀@HSE06 quasiparticle energies with ground states in r²SCAN and HSE06 (10 atoms, 2×2×2 k-mesh, 608 bands, 100 eV screening cutoff, spin-polarised): 24 min on 32 vCPUs (Intel Xeon).", "VASP, G₀W₀@r²SCAN+U quasiparticle energies with ground states in r²SCAN and r²SCAN+U (10 atoms, 1 k-point, 624 bands, 100 eV screening cutoff, spin-polarised): 2.5 min on 16 vCPUs (AMD EPYC).", "VASP, G₀W₀@r²SCAN+U quasiparticle energies with ground states in r²SCAN and r²SCAN+U, 2 runs (10 atoms, 1 k-point, spin-polarised): 14 min (2,304 bands, 260 eV screening cutoff) and 38 min (3,584 bands, 350 eV screening cutoff) on 32 vCPUs (AMD EPYC).", "VASP, r²SCAN+U band energies with and without spin–orbit coupling, including ground states in r²SCAN and r²SCAN+U (10 atoms, 1 k-point, spin-polarised): 8.3 min on 16 vCPUs (Intel Xeon).", "Together these used 48 vCPU-hours."]}}